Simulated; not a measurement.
{"formula": "BaSiAs2", "space_group": "I-42d", "property": "refractive index and optical absorption", "method": {"name": "r²SCAN+rVV10 by independent particles, moved to HSE06's gap, without excitons, local fields, phonons or spin–orbit coupling", "program": "dft", "known_error": "In our tests on 54 crystals with direct gaps over 1.2 eV, it missed the refractive index measured below the gap by 3% on average, while Abbe numbers were about a quarter too high, and absorption near the edge was often only half the measured."}, "notes": ["The onsets share the error of HSE06's gap. In our tests on 150 semiconductors to which it gave 1 to 4 eV, HSE06 missed the measured gap by 0.3 eV on average, and was up to about 1 eV too narrow in ionic ones."], "caution": "Some of these results are doubtful; see the notes after them.", "values": {"refractive_index_at_long_wavelengths": 3.15, "electronic_permittivity": 9.93, "refractive_index_at_589_nm": 3.76, "refractive_index_at_589_nm_by_polarisation": {"across c": 3.9, "along c": 3.44}, "birefringence_at_long_wavelengths": 0.377, "birefringence_at_589_nm": 0.461, "abbe_number": null, "onset_of_direct_absorption_at_1_per_μm_eV": 2.07, "onset_above_band_gap_eV": 0.98, "onset_of_direct_absorption_at_10_per_μm_eV": 2.64, "direct_absorption_at_589_nm_per_μm": 1.2, "efficiency_of_an_ideal_solar_cell_0.5_μm_thick_by_direct_absorption_percent": 13.2}, "structure": {"cell": {"a": 7.331, "c": 7.954}, "sites": [["Ba", "4a", 0, 0, 0], ["Si", "4b", 0, 0, 0.5], ["As", "8d", 0.3483, 0.25, 0.125]], "relaxed_in": "r²SCAN+rVV10", "starting_structure": "a calculated one from the Alexandria database"}, "ground_state": {"method": "r²SCAN+rVV10", "program": "dft", "energy_above_hull_meV_per_atom": 23, "magnetic_order": "none"}, "notes_on_the_results": {"notes": ["Every transition is moved up by 0.32 eV, which makes the least direct gap 1.09 eV, as in HSE06. That is also its band gap.", "The transition across r²SCAN+rVV10's least direct gap, at Γ, is forbidden or nearly so: its Kane energy 2|p|²/m is under 0.01 eV. The first transition at that point whose mean Kane energy is 1 eV or more lies 1.10 eV higher.", "Direct absorption that is under 1 per μm, but can still matter in a thick piece, begins at the least direct gap of 1.09 eV.", "Some polarisation reaches 1 per μm at 1.97 eV, and at 2.12 eV all of them do, a spread of 0.15 eV. By axis, it is first reached at 2.12 eV across c and 1.97 eV along c.", "Up to 8 eV, the mean ε₂, smoothed by 0.1 eV, has peaks of 16 at 3.5 eV and 16 at 4.1 eV.", "Light of 589 nm lies above the direct gap, so the index there is the real part of a complex one, which we haven't tested and which can change fast with the wavelength. The mean index rises by 0.6521 from 656 to 486 nm, for an Abbe number of 4.2, which doesn't count, since the crystal absorbs at or near those wavelengths.", "Sunlight (AM1.5G) offers 44.3 mA/cm² above the band gap of 1.09 eV, of which a film 500 nm thick on a mirror, with no reflection at its front, absorbs 18.4. With only the radiative loss of a perfect absorber with that gap, a film's efficiency would be 13.2%.", "The remaining notes are on the crystal's structure and ground state.", "The crystal lies 23 meV per atom above another structure of this formula, one from Alexandria in space group C2/c.", "At its size, the gap in r²SCAN+rVV10 is typically 20 to 40% too narrow, by our tests, and can be under half the real one."]}, "run_times": {"this_property": ["HSE06 single point with band energies (8 atoms, 4×4×4 k-mesh, bands at 2 k-points): 21 s on 16 vCPUs (AMD EPYC).", "r²SCAN+rVV10 single point with independent-particle optics (8 atoms, 192 k-points, 48-point k-mesh for the optics, 93 bands, k·p interpolation between the k-points): 40 s on 4 vCPUs (AMD EPYC).", "r²SCAN+rVV10 single point with independent-particle optics (8 atoms, 192 k-points, 1 k-point for the optics, 23 empty bands): 23 s on 4 vCPUs (AMD EPYC).", "Together these used 9.8 vCPU-minutes."]}}